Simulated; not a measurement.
{"property": "adsorption energy", "adsorbate": "pyrrole", "adsorbate_name": "pyrrole", "adsorbate_formula": "C4H5N", "surface": "bare Mo(110)", "series": ["Adsorption of aromatic rings on bare Mo(110), changing the ring", "Adsorption of pyrrole on the close-packed faces of bare metals, changing the metal", "Adsorption of pyrrole on the metals, nitrides and oxides that meet in selective deposition, changing the surface"], "definition": "The energy of the slab with one adsorbate, less those of the relaxed clean slab and the free adsorbate, so that a negative one means binding. It has no zero-point, thermal or spin–orbit term.", "method": "Plane-wave PAW DFT, with a dipole correction and Gaussian smearing of 0.2 eV, extrapolated to none. r²SCAN+rVV10 relaxed the slabs at a cutoff of 570 eV with a Γ-centred 3×3 mesh. rev-vdW-DF2 and vdW-DF2 each relaxed the lowest structure and its references again, with no search of its own (so a looser form may be lower in it) and with the slab scaled to its own lattice, at 510 eV (570 for vdW-DF2). The free adsorbate is in a box, at Γ with 0.01 eV of smearing, relaxed from a conformer that the learned potential OrbMol chose. The DFT code's cutoffs are the middle of a smooth edge, and its single points have its search for lower electronic states. The slab's runs have no spin.", "slab": "The slab was cut from the bulk crystal, with 4 atomic layers. The lowest 2 are held at the bulk's places. Its cell has 64 Mo, and one adsorbate on one side, which is 0.89 per nm².", "search": "The learned potential PET-MAD with D3 and another learned potential proposed poses from 240 starts and 64 further moves. DFT took a few steps in 9 trials, and went on to relax 4. The search was for the whole molecule, and didn't look for its reactions, whose products may lie much lower. Starts were put in contact, so a barrier may lie between the gas and a structure here.", "known_errors": "Against 16 measured energies of NH₃ and small organic molecules on Cu, Ag, Au and Pt, r²SCAN+rVV10 failed our check. It missed them by 0.22 eV on average (31% of their mean), always binding too strongly, and changes between like cases by 0.22 eV (42%). The other methods' errors in the energies were 11% in rev-vdW-DF2, 34% in vdW-DF2 and 55% in RPBE (4 cases). Against the RPA on its own structures, on Cu, Ru, Mo and TiN, r²SCAN+rVV10 bound molecules more strongly by 0.42 eV on average (44%, in 38 cases), and atoms and radicals by 0.45 eV (12%, in 17). rev-vdW-DF2 did so by 21% and 13%. In 70 random cases, two searches that were at least as thorough as this one differed by over 0.05 eV in five (by up to 1.2 eV, or about 50%), and in a sixth only one of them found a minimum with the molecule whole. So a lower structure is missed in a few per cent or more. In 25 cases, 1.3 to 2 times the area moved the energy by 0.02 eV on average (1%), and 0.19 at most. On ten metallic faces two more held layers moved CO's and O's energies by 0.06 eV on average (2%), and by 0.13 at most.", "adsorption_energy_eV": {"r²SCAN+rVV10": -2.49, "rev-vdW-DF2": -2.26, "vdW-DF2": -0.89}, "agreement": "The 3 functionals agree on the sign. They span 1.60 eV, or 64% of r²SCAN+rVV10's value.", "log10_of_the_desorption_rate_per_s": {"about": "Only an estimate, which takes the binding energy for the barrier. Its prefactor of 1e16 per second is assumed, and could be off by two or three powers of ten. Each 0.1 eV of error in the energy is about another, and r²SCAN+rVV10 mostly binds too strongly, so the true rate is probably higher, and may lie outside the range. A reaction may come first.", "150 °C": {"r²SCAN+rVV10": -14, "range_over_the_functionals": [-14, 5]}, "300 °C": {"r²SCAN+rVV10": -6, "range_over_the_functionals": [-6, 8]}}, "in_r²SCAN+rVV10": {"geometry": {"about": "A bond here is a distance within 0.4 Å of the sum of two covalent radii, or 0.3 Å with H.", "binding": "2 of its C are each bonded to 1 Mo of the surface; its N is bonded to 1 Mo of the surface; 2 of its C are each bonded to 2 Mo of the surface.", "bonds_to_the_surface": {"adsorbate C (which had bonds to 1 C, 1 H and 1 N) to surface Mo": {"ang": [2.2, 2.2], "bond_index_ICOBI": [0.51, 0.51]}, "adsorbate N (which had bonds to 2 C and 1 H) to surface Mo": {"ang": [2.21], "bond_index_ICOBI": [0.38]}, "adsorbate C (which had bonds to 2 C and 1 H) to surface Mo": {"ang": [2.39, 2.39, 2.45, 2.46], "bond_index_ICOBI": [0.27, 0.27, 0.29, 0.29]}}, "height_of_its_lowest_C_over_the_outermost_Mo_ang": 2.05, "its_most_changed_bonds_free_and_adsorbed_ang": {"C–C": [[1.374, 1.484], [1.375, 1.484], [1.418, 1.473]], "C–N": [[1.369, 1.469], [1.369, 1.468]], "N–H": [[1.003, 1.015]]}, "largest_move_in_the_slab_but_for_H_ang": {"Mo": 0.19}, "shortest_distance_to_its_periodic_images_ang": 7.11}, "parts_of_the_energy_eV": {"straining_the_slab": 0.28, "straining_the_adsorbate": 2.86, "joining_the_two_in_those_shapes": -5.63}, "rVV10's_term_within_the_whole_eV": -0.56, "bader_charges_e": {"net_on_the_adsorbate's_atoms": -1.02, "at_its_closest_bonds_before_and_after": {"adsorbate C (which had bonds to 1 C, 1 H and 1 N)": [0.39, 0.05], "adsorbate N (which had bonds to 2 C and 1 H)": [-1.3, -1.13], "adsorbate C (which had bonds to 2 C and 1 H)": [-0.02, -0.28], "surface Mo": [-0.07, 0.27]}}, "dipole_of_the_free_adsorbate_debye": 1.89, "work_function_clean_and_covered_eV": [4.74, 3.79], "d_band_centre_of_the_clean_site_from_the_fermi_level_eV": {"Mo": -0.22}, "structure": {"about": "In Å, from the slab's nearest atom, with z along the outward normal.", "cell_ang": [[10.891, 0.0, 0.0], [-3.63, 10.268, 0.0], [0.0, 0.0, 28.0]], "adsorbate": ["C -0.72 -2.37 2.08", "C 0.13 -1.17 2.08", "C -0.76 0.01 2.06", "N -2.15 -0.45 2.18", "C -2.14 -1.91 2.06", "H -0.46 -3.23 2.68", "H 1.03 -1.15 2.69", "H -0.53 0.86 2.70", "H -2.65 -0.10 2.99", "H -2.86 -2.41 2.70"], "nearest_atoms_of_the_slab": ["Mo 0.00 0.00 0.00", "Mo -1.86 -2.63 0.00", "Mo -2.80 0.01 0.13", "Mo 0.80 -2.54 0.16", "Mo -4.60 -2.59 0.00", "Mo -0.95 2.57 0.00", "Mo -0.92 -5.19 -0.03", "Mo 2.73 -0.03 -0.03", "Mo -3.67 -5.17 -0.02", "Mo 1.79 2.55 -0.02"]}}, "as_the_other_functionals_relaxed_it": {"rev-vdW-DF2": {"lattice_longer_by_percent": 0.1, "bond_from_its_C_to_Mo_ang": 2.2}, "vdW-DF2": {"lattice_longer_by_percent": 2.7, "bond_from_its_C_to_Mo_ang": 2.27}}, "orbital_levels_from_the_vacuum_eV": {"about": "An empty level within 1.2 eV of the vacuum is left out.", "r²SCAN+rVV10": {"free_adsorbate": {"highest_filled": -5.29}}}, "runs_below": "They are those on the slab with its adsorbate, and any that ran out of memory. The references' had like inputs, and are left out with their warnings. The first steps were stopped after six on purpose, which the DFT code can call a failure.", "run_times": ["relaxations with a learned potential, and not DFT (74 atoms): 39 s on one shared H100.", "search for poses with the learned potential PET-MAD-S 1.6.0 and D3 (74 atoms): 471 s on 16 vCPUs (AMD EPYC).", "r²SCAN+rVV10 first steps from several poses in the DFT code, 3 runs (74 atoms): 446 to 1,313 s each on 8 vCPUs (AMD EPYC).", "r²SCAN+rVV10 relaxation, 4 runs (74 atoms): 331 to 870 s each on 8 vCPUs (AMD EPYC, Intel Xeon).", "run in the DFT code that needed more memory, 2 runs: 310 to 397 s each on 8 vCPUs (AMD EPYC).", "r²SCAN+rVV10 single point (74 atoms): 442 s on 16 vCPUs (AMD EPYC).", "r²SCAN+rVV10 single point (74 atoms): 321 s on 8 vCPUs (AMD EPYC).", "rev-vdW-DF2 relaxation (74 atoms): 362 s on 8 vCPUs (AMD EPYC).", "rev-vdW-DF2 single point (74 atoms): 122 s on 8 vCPUs (AMD EPYC).", "vdW-DF2 relaxation (74 atoms): 503 s on 8 vCPUs (AMD EPYC).", "vdW-DF2 single point (74 atoms): 73 s on 16 vCPUs (AMD EPYC)."]}